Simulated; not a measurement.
{"formula": "SrVSbO6", "space_group": "P-31c", "property": "orbital make-up of the electronic states", "method": {"name": "r²SCAN, with Löwdin's projections of the states", "program": "our DFT code", "known_error": "In our tests on 61 crystals, our DFT code and VASP agreed within 0.05 eV on a centre and 1 point on a share nine times in ten, but another choice of orbitals often changes a share by 10 to 60% of itself, and typically moves a centre by 0.1 eV, or by 0.3 for an early metal's d and 0.7 for a metal's p."}, "notes": ["Our DFT code projects the states on free atoms' orbitals, made orthogonal by Löwdin's method, and our own script averages over energy, so counts and shares are approximate.", "A shell's centre is the mean energy of the middle 80% of its filled states, over all its element's atoms, and its marks are the means around their 10% and 90% points. Its count includes its share of the bonds, so a formally empty shell has one too.", "What a shell has below the lowest energy that is counted, as in the 2s bands of N, O and F, is left out, so its count can be short.", "Energies are from the valence-band top, and states are counted down to −12 eV, or −17 for Sb 5s. A shell may have gaps between its marks, so its centre is a mean and needn't be a level. Weight in a distant band can pull a mark far out, and the centre too.", "The shares of the highest filled and the lowest empty state are means over any states that are degenerate with them. Those within 0.3 eV can differ, since a flatter band nearby can outweigh that state.", "The rest of the states lies in shells that aren't named, such as most elements' outer s, or in no orbital, as between the atoms. Most metals' empty p shells aren't projected on, so their neighbours' counts and shares take in part of that weight.", "The empty d shell of Sr is projected on for the shares, and not for the counts.", "The d shell of Sr is wide enough to take in part of the neighbours' states, so its weight in the filled states can be too high.", "These states are calculated without spin–orbit coupling, which would split Sb 5p.", "The remaining notes are on the crystal's structure and ground state.", "In our tests on thirteen oxides of pentavalent V, the gap in r²SCAN was from 13% narrower than the measured one to 30% wider, and more often wider."], "structure": {"cell": {"a": 5.16, "c": 10.686}, "sites": [["Sr", "2b", 0, 0, 0], ["V", "2c", "1/3", "2/3", 0.25], ["Sb", "2d", "2/3", "1/3", 0.25], ["O", "12i", 0.0142, 0.393, 0.149]], "relaxed_in": "r²SCAN", "starting_structure": "a calculated one from the Alexandria database"}, "values": {"filled_shells": {"V 3d": {"electrons_per_atom": 2.8, "centre_eV": -3.05, "lower_mark_eV": -4.5, "upper_mark_eV": -1.2}, "Sb 5s": {"electrons_per_atom": 0.7, "centre_eV": -7.06, "lower_mark_eV": -7.3, "upper_mark_eV": -5.0}, "Sb 5p": {"electrons_per_atom": 1.0, "centre_eV": -4.04, "lower_mark_eV": -4.6, "upper_mark_eV": -1.8}, "O 2p": {"electrons_per_atom": 5.0, "centre_eV": -1.8, "lower_mark_eV": -4.4, "upper_mark_eV": -0.2}}, "shares_within_0.3_eV_of_the_valence_band_top_percent": {"O 2p": 96, "Sr 4d": 1, "V 3d": 1, "the rest": 2}, "shares_within_0.3_eV_of_the_conduction_band_bottom_percent": {"V 3d": 72, "O 2p": 17, "Sb 5s": 6, "Sr 4d": 2, "the rest": 3}, "shares_of_the_highest_filled_state_percent": {"O 2p": 97, "the rest": 2}, "shares_of_the_lowest_empty_state_percent": {"V 3d": 75, "O 2p": 11, "Sb 5s": 7, "Sr 4d": 4, "the rest": 3}}, "ground_state": {"method": "r²SCAN", "program": "our DFT code", "energy_above_hull_meV_per_atom": 82, "magnetic_order": "none"}, "run_times": {"this_property": ["Our DFT code, r²SCAN single point with density of states, 2 runs (18 atoms, 108 k-points, 1,014-point k-mesh for the density of states): 11 to 18 s each on 16 vCPUs (AMD EPYC).", "Of these, the runs added for the analysis of the shells (methods run: r²SCAN) used 4.8 vCPU-minutes.", "Of these, the runs added for the analysis of the band edges (methods run: r²SCAN) used 2.9 vCPU-minutes.", "A calculation may also rest on runs that weren't added for it."]}}